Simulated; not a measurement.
{"formula": "Sr2P7I", "space_group": "P2_13", "property": "band gap under pressure", "method": {"name": "r²SCAN+rVV10, from cells of slightly less and more volume with the shape and atoms relaxed, at 0 K", "program": "dft", "known_error": "In our tests of r²SCAN on nine mostly stiff crystals without moments, the gap's dE/d ln V was on average 1.0 eV from the measured one and its dE/dP 7 meV per GPa, though a soft crystal's error per GPa can be many times that."}, "notes": ["The slopes leave out spin–orbit coupling, which can change them.", "The remaining notes are on the crystal's structure and ground state.", "The gap in r²SCAN+rVV10 is typically 20 to 30% too narrow, by our tests."], "caution": "Some of these results are doubtful; see the notes after them.", "structure": {"cell": {"a": 9.95}, "sites": [["Sr", "4a", 0.0982, 0.0982, 0.0982], ["Sr", "4a", 0.8454, 0.8454, 0.8454], ["P", "4a", 0.2796, 0.2796, 0.2796], ["P", "12b", 0.0294, 0.6433, 0.0424], ["P", "12b", 0.0363, 0.6431, 0.6894], ["I", "4a", 0.6508, 0.6508, 0.6508]], "relaxed_in": "r²SCAN+rVV10", "starting_structure": "a calculated one from the Materials Project"}, "values": {"gap_slope_with_pressure_meV_per_GPa": -27.3, "gap_slope_with_log_volume_eV": 0.93, "least_direct_gap_slope_with_log_volume_eV": 0.96, "hydrostatic_bulk_modulus_GPa": 34.2}, "ground_state": {"method": "r²SCAN+rVV10", "program": "dft", "energy_above_hull_meV_per_atom": 0, "band_gap_eV": 2.33, "band_gap_with_spin_orbit_eV": 2.32, "magnetic_order": "none"}, "notes_on_the_results": {"notes": ["With 2% less and more volume (steps of 0.02 in ln V), and the shape and atoms relaxed, the pressure changes by +0.72 and −0.65 GPa, which is a bulk modulus of 34.2 GPa.", "The r²SCAN+rVV10 gap changes by −19 meV when squeezed and by +18 meV when stretched, so dE/d ln V is 0.93 eV and dE/dP is −27.3 meV per GPa.", "The least direct gap changes by −20 meV when squeezed and by +18 meV when stretched, so its dE/d ln V is 0.96 eV and its dE/dP is −28.1 meV per GPa.", "A slope of under 1 eV in the volume is within the method's error, so even its sign is unsure.", "The remaining notes are on the crystal's structure and ground state.", "Learned potentials relaxed some other structures of this formula and put them higher, and DFT didn't calculate them, so one may still be lower."]}, "run_times": {"this_property": ["r²SCAN+rVV10 relaxation in a fixed cell, 3 runs (40 atoms, 54 k-points): from 53 s (4 steps) to 75 s (5 steps) on 16 vCPUs (AMD EPYC), summing to 3.2 min.", "r²SCAN+rVV10 single point with band energies, 3 runs (40 atoms, 3×3×3 k-mesh, bands at 27 k-points): 48 to 52 s each on 16 vCPUs (AMD EPYC), summing to 2.5 min.", "Together these used 91 vCPU-minutes."]}}